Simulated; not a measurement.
{"material": "amorphous Ti₀.₈Zn₀.₂O₁.₈ on monolayer WS₂", "family": "amorphous insulators on monolayer channels", "design": {"channel": "WS2", "host": "Ti", "guest": "Zn", "share": 0.2, "nitrogen": 0}, "what": "one periodic stack of amorphous Ti₀.₈Zn₀.₂O₁.₈ and monolayer WS₂, with two interfaces", "formula": "Ti36W12Zn9H8O85S24", "method": "A stack is periodic, with one perfect trigonal prismatic sheet of 12 formula units between the two faces of a film of the insulator. The film was melted and quenched alone by the learned potential PET-MAD, with every mass set to 25 u, and four hydrogens on each face, which extra anions balance (two H₂O in an oxide). Restraints kept it within 21 Å, the anions apart, and each hydrogen on an anion near its face. That potential, with D3's dispersion, laid the sheet on the film and set the stack's height. Then r²SCAN+rVV10 relaxed its atoms for up to about eight steps at Γ, and r²SCAN at one other k-point lined up the sheet and the film's middle by the potentials at their atoms. The insulator's edges are medians over 6 cells of the glass alone, which PET-MAD quenched and r²SCAN relaxed. They are from PBE0 with 1/ε∞ of exact exchange, in one snapshot of PET-MAD's zero-point and 300 K vibrations. The sheet is cut from the 2H crystal, as r²SCAN+rVV10 relaxes that. Its edges are the free sheet's in HSE06, each moved as spin–orbit coupling moves r²SCAN's. The code is our DFT code, but for the crystal, the spin–orbit shifts and the glass's ε∞, which are VASP's.", "check_against_measurements": {"summary": "This method failed its check, against 20 barriers for holes by photoemission on MoS₂ and WS₂ of one or more layers. A change of insulator was 1.31 eV off (root mean square), where 0.5 was allowed and predicting no change gives 1.28. The values were 1.0 eV off, and the worst, one each of TiO₂ and ZnO, 2.5 eV. Three changes of channel on silica were 0.95 eV off, against 0.57. Six conduction edges by internal photoemission were from 0.4 eV too low to 1.4 eV too high. These figures are from before hydrogen was tethered to the anions in the melt. The channel's gap, which the barrier for electrons subtracts, is unchecked, as are the density, the permittivity and the bonds.", "properties": {}}, "caveats": ["The barriers rest on the dipoles of the film's faces, which the potential and the assumed amount of hydrogen set, and the standard errors leave that out. The potential feels no long-range field, and nothing keeps a film unpolarised. So a stack's barriers are for the film's middle, between faces whose own can differ by 2 eV. An insulator that is grown on a sheet may meet it quite differently, and its screening of the sheet's gap isn't included.", "A stack has a gap if r²SCAN gives it over 0.3 eV at its one k-point. The others are averaged in, and the mean is unsound if they are the majority.", "By our own rule, a cell is partly crystallised if its cations' strongest Bragg peak is over half a perfect crystal's. Glassy ones have 0.15 to 0.4 of it, and some lie between.", "The hybrid's gaps of these glasses can miss those of real films by about 2 eV either way. Silica's is 9.9 eV against a measured 8.9 (Afanas'ev and Stesmans, 2000).", "The quick quench leaves defects in some films, such as molecules of water, or silicon with under four anions."], "this_stack": {"electron_barrier_ev": -0.026, "hole_barrier_ev": 2.601, "r2scan_gap_at_one_k_point_ev": 1.442}, "mean_of_all_stacks": {"electron_barrier_ev": 0.301, "hole_barrier_ev": 2.275, "percent_with_a_gap": 100.0}, "partly_crystallised": false, "strongest_bragg_peak_of_the_cations": 0.382, "closest_pair_across_without_hydrogen": {"atoms": "S–O", "angstrom": 2.76}, "hydrogens_on_no_anion": 0, "oxygens_with_two_or_more_hydrogens": 1, "quench_ps": 14.7, "structure_from_learned_potential": {"lattice_angstrom": [[10.97, 0.0, 0.0], [-5.485, 9.5, 0.0], [0.0, 0.0, 24.324]], "sites_fractional": [["W", 0.1892, 0.6747, 0.0638], ["S", 0.8559, 0.3419, 0.0], ["S", 0.8551, 0.3413, 0.1285], ["W", 0.3554, 0.0081, 0.0641], ["S", 0.0219, 0.6746, 0.0], ["S", 0.0236, 0.6751, 0.1276], ["W", 0.1889, 0.1746, 0.0646], ["S", 0.8541, 0.8398, 0.0002], ["S", 0.8569, 0.8406, 0.1278], ["W", 0.3559, 0.508, 0.0654], ["S", 0.0221, 0.1745, 0.0002], ["S", 0.0212, 0.1742, 0.1286], ["W", 0.5219, 0.8421, 0.0654], ["S", 0.1905, 0.5075, 0.0008], ["S", 0.1879, 0.5082, 0.1287], ["W", 0.5219, 0.3408, 0.0647], ["S", 0.1889, 0.0085, 0.9999], ["S", 0.1885, 0.0077, 0.1286], ["W", 0.6883, 0.6744, 0.065], ["S", 0.3561, 0.3428, 0.0007], ["S", 0.3559, 0.341, 0.1292], ["W", 0.8554, 0.0074, 0.0642], ["S", 0.5212, 0.676, 0.0022], ["S", 0.523, 0.6756, 0.1296], ["W", 0.6887, 0.1749, 0.0638], ["S", 0.3562, 0.8411, 0.0001], ["S", 0.3542, 0.8413, 0.1288], ["W", 0.8557, 0.5076, 0.0644], ["S", 0.5222, 0.1755, 0.9997], ["S", 0.5225, 0.1739, 0.1279], ["W", 0.0229, 0.8414, 0.064], ["S", 0.6886, 0.5081, 0.001], ["S", 0.6891, 0.5077, 0.1289], ["W", 0.0217, 0.341, 0.0643], ["S", 0.688, 0.0068, 0.0001], ["S", 0.6896, 0.0095, 0.1283], ["O", 0.2619, 0.3022, 0.7293], ["O", 0.9533, 0.6119, 0.8002], ["Ti", 0.1904, 0.3259, 0.8001], ["O", 0.1062, 0.9019, 0.3879], ["Ti", 0.1695, 0.2629, 0.5467], ["O", 0.4683, 0.0177, 0.5786], ["O", 0.1729, 0.6211, 0.4536], ["O", 0.6225, 0.1003, 0.7018], ["O", 0.5499, 0.7735, 0.8305], ["O", 0.1868, 0.1549, 0.8247], ["Ti", 0.9147, 0.1664, 0.3767], ["O", 0.572, 0.7885, 0.3192], ["O", 0.2512, 0.9015, 0.5121], ["O", 0.1039, 0.0436, 0.6861], ["Ti", 0.7453, 0.0885, 0.6534], ["Ti", 0.6117, 0.1905, 0.5468], ["O", 0.2204, 0.5366, 0.7626], ["O", 0.1524, 0.8697, 0.6166], ["Ti", 0.0003, 0.4941, 0.4988], ["O", 0.5735, 0.0185, 0.487], ["O", 0.7227, 0.4533, 0.8722], ["Ti", 0.1941, 0.985, 0.4565], ["O", 0.4615, 0.2186, 0.7589], ["Ti", 0.8824, 0.197, 0.5255], ["O", 0.6149, 0.8824, 0.6387], ["O", 0.0539, 0.2918, 0.853], ["O", 0.0354, 0.5995, 0.5563], ["Ti", 0.0154, 0.7961, 0.7843], ["O", 0.7316, 0.7926, 0.7129], ["O", 0.3688, 0.2976, 0.3356], ["O", 0.8501, 0.1015, 0.3099], ["O", 0.875, 0.5004, 0.4474], ["O", 0.2261, 0.1163, 0.5359], ["Ti", 0.2107, 0.929, 0.6948], ["O", 0.3555, 0.6303, 0.649], ["Ti", 0.5496, 0.4389, 0.8618], ["Ti", 0.3389, 0.7884, 0.4713], ["Ti", 0.3626, 0.113, 0.8191], ["O", 0.6469, 0.4771, 0.5261], ["O", 0.5528, 0.2327, 0.4793], ["O", 0.3189, 0.1612, 0.4344], ["Ti", 0.5304, 0.1194, 0.4141], ["O", 0.6575, 0.3554, 0.3918], ["Zn", 0.3986, 0.6281, 0.7963], ["Ti", 0.3064, 0.0231, 0.5788], ["O", 0.8077, 0.5577, 0.6211], ["Ti", 0.9076, 0.8369, 0.3956], ["O", 0.3158, 0.4935, 0.3749], ["O", 0.3753, 0.4021, 0.5595], ["O", 0.0929, 0.2012, 0.3777], ["O", 0.6079, 0.529, 0.3087], ["Ti", 0.848, 0.436, 0.3672], ["Zn", 0.5665, 0.9551, 0.832], ["O", 0.6222, 0.4846, 0.7877], ["Zn", 0.3769, 0.5739, 0.5734], ["O", 0.7221, 0.8777, 0.5081], ["O", 0.8139, 0.3236, 0.5258], ["O", 0.4329, 0.2494, 0.873], ["Zn", 0.0858, 0.7116, 0.2716], ["O", 0.5586, 0.5798, 0.9032], ["O", 0.9045, 0.849, 0.8108], ["O", 0.9697, 0.3666, 0.3735], ["Ti", 0.5618, 0.7068, 0.6658], ["Zn", 0.7285, 0.8329, 0.7942], ["O", 0.6667, 0.0829, 0.3901], ["O", 0.4396, 0.0142, 0.8391], ["Ti", 0.9684, 0.7113, 0.5894], ["O", 0.9144, 0.7419, 0.5266], ["Ti", 0.8055, 0.6098, 0.2936], ["O", 0.1545, 0.2972, 0.6231], ["O", 0.0488, 0.5294, 0.9025], ["O", 0.4863, 0.5884, 0.7281], ["O", 0.8906, 0.8495, 0.6084], ["Ti", 0.0928, 0.2048, 0.6855], ["O", 0.5031, 0.2676, 0.2432], ["Ti", 0.2176, 0.6198, 0.6972], ["O", 0.2335, 0.905, 0.2688], ["Ti", 0.7831, 0.4559, 0.8017], ["O", 0.7259, 0.0964, 0.5757], ["O", 0.7633, 0.0277, 0.8146], ["Zn", 0.5603, 0.893, 0.5618], ["O", 0.8523, 0.8016, 0.3204], ["Ti", 0.8957, 0.2098, 0.8087], ["O", 0.0624, 0.3616, 0.5242], ["O", 0.4687, 0.2426, 0.5682], ["Zn", 0.4945, 0.5997, 0.3406], ["O", 0.9134, 0.6597, 0.2355], ["O", 0.0409, 0.5533, 0.6714], ["Zn", 0.1697, 0.5404, 0.3789], ["Ti", 0.5392, 0.3212, 0.3145], ["O", 0.9343, 0.6227, 0.3484], ["Ti", 0.7504, 0.9013, 0.3053], ["O", 0.5179, 0.3807, 0.6731], ["Zn", 0.2821, 0.9678, 0.3425], ["O", 0.8608, 0.1424, 0.4566], ["O", 0.9939, 0.79, 0.7083], ["O", 0.02, 0.2517, 0.7505], ["O", 0.3505, 0.9397, 0.4187], ["Ti", 0.461, 0.4157, 0.7394], ["Ti", 0.9053, 0.8922, 0.6792], ["Ti", 0.4147, 0.3037, 0.4981], ["O", 0.4844, 0.7896, 0.4308], ["O", 0.0005, 0.9504, 0.4655], ["O", 0.364, 0.081, 0.6621], ["Ti", 0.279, 0.3156, 0.3951], ["O", 0.757, 0.409, 0.2989], ["O", 0.3791, 0.4372, 0.8184], ["O", 0.9788, 0.099, 0.5516], ["O", 0.2027, 0.9465, 0.776], ["Ti", 0.8897, 0.905, 0.5291], ["O", 0.1981, 0.6557, 0.3141], ["O", 0.2422, 0.3142, 0.4753], ["O", 0.8832, 0.2765, 0.6512], ["O", 0.4728, 0.1321, 0.344], ["O", 0.2715, 0.804, 0.7074], ["Ti", 0.5994, 0.4437, 0.5993], ["O", 0.5871, 0.6125, 0.6115], ["Ti", 0.6574, 0.944, 0.4413], ["Ti", 0.5494, 0.215, 0.6918], ["O", 0.3885, 0.7312, 0.535], ["O", 0.7564, 0.8938, 0.2302], ["O", 0.6643, 0.2952, 0.6218], ["O", 0.8112, 0.9417, 0.3924], ["Ti", 0.6876, 0.4936, 0.4511], ["O", 0.887, 0.0558, 0.6782], ["O", 0.8076, 0.3054, 0.815], ["O", 0.4963, 0.4338, 0.4402], ["O", 0.7464, 0.3845, 0.7216], ["Ti", 0.8531, 0.4241, 0.6604], ["O", 0.7693, 0.674, 0.4255], ["H", 0.5781, 0.2697, 0.2218], ["H", 0.2951, 0.7031, 0.3024], ["H", 0.2345, 0.972, 0.243], ["H", 0.8405, 0.9681, 0.2135], ["H", 0.0478, 0.4486, 0.8859], ["H", 0.9569, 0.5168, 0.895], ["H", 0.13, 0.1211, 0.8574], ["H", 0.5549, 0.6586, 0.886]]}, "structure_after_r2scan": {"lattice_angstrom": [[10.97, 0.0, 0.0], [-5.485, 9.5, 0.0], [0.0, 0.0, 24.324]], "sites_fractional": [["W", 0.2545, 0.7089, 0.0627], ["S", 0.921, 0.3765, 0.9981], ["S", 0.921, 0.3759, 0.1274], ["W", 0.4206, 0.042, 0.0627], ["S", 0.0875, 0.7094, 0.9985], ["S", 0.0887, 0.7087, 0.1275], ["W", 0.2541, 0.2089, 0.0629], ["S", 0.9205, 0.8751, 0.9989], ["S", 0.9223, 0.8762, 0.1274], ["W", 0.4212, 0.5427, 0.0631], ["S", 0.0871, 0.2084, 0.9984], ["S", 0.0877, 0.2095, 0.1274], ["W", 0.5878, 0.8768, 0.0641], ["S", 0.2554, 0.5426, 0.9984], ["S", 0.254, 0.5422, 0.1275], ["W", 0.5872, 0.3756, 0.0625], ["S", 0.2537, 0.042, 0.9981], ["S", 0.2549, 0.0429, 0.1276], ["W", 0.7536, 0.709, 0.0639], ["S", 0.4203, 0.3757, 0.9985], ["S", 0.4207, 0.3756, 0.1274], ["W", 0.9207, 0.0426, 0.0631], ["S", 0.5888, 0.7123, 0.0002], ["S", 0.5862, 0.7084, 0.1284], ["W", 0.755, 0.2095, 0.0625], ["S", 0.4218, 0.8757, 0.9984], ["S", 0.4198, 0.8758, 0.1279], ["W", 0.9205, 0.5425, 0.0632], ["S", 0.5874, 0.2087, 0.9979], ["S", 0.5883, 0.2089, 0.1265], ["W", 0.0883, 0.8758, 0.0632], ["S", 0.754, 0.5438, 0.9987], ["S", 0.7524, 0.5405, 0.1276], ["W", 0.0877, 0.376, 0.0627], ["S", 0.7538, 0.0417, 0.9984], ["S", 0.755, 0.0445, 0.1278], ["O", 0.2336, 0.2696, 0.7363], ["O", 0.9228, 0.613, 0.8059], ["Ti", 0.1571, 0.2719, 0.8101], ["O", 0.092, 0.8923, 0.3899], ["Ti", 0.1526, 0.2552, 0.5488], ["O", 0.4553, 0.0116, 0.578], ["O", 0.1569, 0.6113, 0.4521], ["O", 0.5989, 0.0902, 0.7027], ["O", 0.51, 0.7509, 0.8246], ["O", 0.1542, 0.1072, 0.8368], ["Ti", 0.9053, 0.1607, 0.3757], ["O", 0.5622, 0.7856, 0.3199], ["O", 0.2377, 0.8947, 0.5116], ["O", 0.0777, 0.0306, 0.6865], ["Ti", 0.7266, 0.082, 0.6563], ["Ti", 0.5995, 0.1872, 0.5478], ["O", 0.1868, 0.5455, 0.7499], ["O", 0.1329, 0.8643, 0.6149], ["Ti", 0.9857, 0.4859, 0.4979], ["O", 0.5756, 0.0214, 0.4881], ["O", 0.6912, 0.4391, 0.8739], ["Ti", 0.1776, 0.9799, 0.4579], ["O", 0.4411, 0.1993, 0.7609], ["Ti", 0.8654, 0.1864, 0.5253], ["O", 0.5965, 0.8744, 0.6389], ["O", 0.0253, 0.2549, 0.8611], ["O", 0.0198, 0.5958, 0.5534], ["Ti", 0.9912, 0.7937, 0.7823], ["O", 0.6989, 0.7729, 0.7124], ["O", 0.3611, 0.2988, 0.3375], ["O", 0.8398, 0.0919, 0.3092], ["O", 0.8582, 0.4921, 0.4484], ["O", 0.2115, 0.1092, 0.5356], ["Ti", 0.1904, 0.9228, 0.6928], ["O", 0.3355, 0.6243, 0.6426], ["Ti", 0.5213, 0.4278, 0.8636], ["Ti", 0.3222, 0.7796, 0.4696], ["Ti", 0.3377, 0.0934, 0.822], ["O", 0.6266, 0.4629, 0.5265], ["O", 0.5296, 0.2188, 0.4804], ["O", 0.299, 0.155, 0.4342], ["Ti", 0.5212, 0.1167, 0.4137], ["O", 0.6416, 0.3479, 0.393], ["Zn", 0.3488, 0.6057, 0.7922], ["Ti", 0.2906, 0.0149, 0.5776], ["O", 0.7792, 0.5465, 0.6217], ["Ti", 0.894, 0.8291, 0.3971], ["O", 0.3043, 0.4915, 0.3754], ["O", 0.362, 0.393, 0.5619], ["O", 0.0834, 0.1978, 0.3776], ["O", 0.5983, 0.5243, 0.3088], ["Ti", 0.8328, 0.4282, 0.3677], ["Zn", 0.528, 0.9294, 0.8359], ["O", 0.5873, 0.4696, 0.7899], ["Zn", 0.3673, 0.5686, 0.5681], ["O", 0.709, 0.8728, 0.5093], ["O", 0.7978, 0.3148, 0.5258], ["O", 0.4073, 0.237, 0.872], ["Zn", 0.0826, 0.7143, 0.2665], ["O", 0.5304, 0.5753, 0.9003], ["O", 0.8824, 0.8605, 0.7984], ["O", 0.9575, 0.3612, 0.3728], ["Ti", 0.5335, 0.695, 0.6643], ["Zn", 0.6933, 0.8231, 0.7917], ["O", 0.6554, 0.0774, 0.3894], ["O", 0.4034, 0.9897, 0.8464], ["Ti", 0.9479, 0.697, 0.5931], ["O", 0.8922, 0.7295, 0.5303], ["Ti", 0.796, 0.6033, 0.2938], ["O", 0.1375, 0.2835, 0.6267], ["O", 0.1178, 0.5564, 0.8876], ["O", 0.4481, 0.5679, 0.7257], ["O", 0.8696, 0.8407, 0.611], ["Ti", 0.0686, 0.1912, 0.689], ["O", 0.485, 0.256, 0.244], ["Ti", 0.1931, 0.6219, 0.6861], ["O", 0.2248, 0.9079, 0.2705], ["Ti", 0.7584, 0.4486, 0.8047], ["O", 0.7153, 0.0939, 0.5788], ["O", 0.7262, 0.0167, 0.8185], ["Zn", 0.5465, 0.8899, 0.5619], ["O", 0.8429, 0.794, 0.3227], ["Ti", 0.8705, 0.1947, 0.8154], ["O", 0.0447, 0.3522, 0.5273], ["O", 0.4518, 0.2338, 0.5693], ["Zn", 0.4833, 0.5949, 0.3396], ["O", 0.9058, 0.656, 0.236], ["O", 0.0119, 0.564, 0.6614], ["Zn", 0.1544, 0.5335, 0.376], ["Ti", 0.5283, 0.3164, 0.3141], ["O", 0.9193, 0.6142, 0.3507], ["Ti", 0.7412, 0.8928, 0.3049], ["O", 0.494, 0.3691, 0.675], ["Zn", 0.27, 0.9616, 0.345], ["O", 0.8534, 0.1391, 0.4554], ["O", 0.9724, 0.7764, 0.7067], ["O", 0.9988, 0.2284, 0.7593], ["O", 0.3421, 0.9372, 0.4197], ["Ti", 0.4299, 0.4017, 0.7406], ["Ti", 0.8776, 0.8772, 0.6822], ["Ti", 0.3984, 0.2954, 0.4991], ["O", 0.4721, 0.7885, 0.4302], ["O", 0.9852, 0.9401, 0.4681], ["O", 0.3438, 0.0766, 0.6608], ["Ti", 0.2702, 0.3145, 0.396], ["O", 0.7431, 0.4012, 0.2995], ["O", 0.3344, 0.4197, 0.8211], ["O", 0.9642, 0.0915, 0.5526], ["O", 0.1814, 0.9344, 0.7731], ["Ti", 0.8731, 0.8943, 0.532], ["O", 0.1866, 0.6544, 0.3124], ["O", 0.2272, 0.3101, 0.478], ["O", 0.8657, 0.2715, 0.6588], ["O", 0.4607, 0.1277, 0.3444], ["O", 0.2623, 0.8074, 0.7002], ["Ti", 0.5746, 0.4327, 0.6006], ["O", 0.5664, 0.6048, 0.6104], ["Ti", 0.6474, 0.9402, 0.4408], ["Ti", 0.524, 0.2038, 0.6937], ["O", 0.3778, 0.7278, 0.5327], ["O", 0.7494, 0.8625, 0.2316], ["O", 0.6468, 0.2886, 0.623], ["O", 0.8004, 0.9363, 0.3928], ["Ti", 0.6733, 0.4875, 0.4523], ["O", 0.8629, 0.0442, 0.683], ["O", 0.8091, 0.315, 0.8181], ["O", 0.4789, 0.4245, 0.441], ["O", 0.7246, 0.3804, 0.7249], ["Ti", 0.8282, 0.4161, 0.663], ["O", 0.7519, 0.6673, 0.4271], ["H", 0.5473, 0.2384, 0.2212], ["H", 0.2839, 0.6977, 0.3006], ["H", 0.2475, 0.9826, 0.2444], ["H", 0.8392, 0.8934, 0.2136], ["H", 0.0891, 0.457, 0.8862], ["H", 0.0306, 0.5564, 0.8812], ["H", 0.1084, 0.0818, 0.8724], ["H", 0.5116, 0.6422, 0.8803]]}, "definitions": "The barrier for holes is the channel's valence edge less the insulator's, and that for electrons is the insulator's conduction edge less the channel's. By our own rule, the glass's valence edge passes over one filled level for every 20 anions, which in oxides usually puts it 0.2 to 0.7 eV under the highest, and with nitrogen can put it further. Its conduction edge passes over up to as many empty levels that are spread over fewer than ten atoms.", "run_times": ["r²SCAN and HSE06 on the channel in our DFT code, 2 runs (3 to 12 atoms): 22 to 28 s each on 16 vCPUs (AMD EPYC, Intel Xeon).", "melt, quench and vibrations of the glass with PET-MAD, 6 runs (112 atoms): 2,624 to 3,456 s each on 4 vCPUs (AMD EPYC).", "r²SCAN relaxation of the glass in our DFT code, 6 runs (112 atoms): 181 to 658 s each on 16 vCPUs (AMD EPYC, Intel Xeon).", "levels of the glass in our DFT code, once with HSE06 and twice with dielectric-dependent PBE0, 6 runs (112 atoms): 344 to 886 s each on 16 vCPUs (AMD EPYC, Intel Xeon).", "melt and quench of the film with PET-MAD, 16 runs (138 atoms): 922 to 3,727 s each on 4 vCPUs (AMD EPYC, Intel Xeon).", "relaxation of the sheet on the film with PET-MAD and D3, 16 runs (174 atoms): 472 to 1,337 s each on 4 vCPUs (AMD EPYC).", "r²SCAN+rVV10 relaxation of the stack in our DFT code, 15 runs (174 atoms): 68 to 162 s each on 16 vCPUs (AMD EPYC, Intel Xeon).", "r²SCAN+rVV10 relaxation of the stack in our DFT code, with no result as it stopped with an error, 2 runs: 133 to 184 s each on 16 vCPUs (AMD EPYC)."]}